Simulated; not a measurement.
{"formula": "Sr2Sn", "space_group": "Pnma", "property": "point defect", "of": {"defect": "Sb on Sn's site"}, "method": {"name": "r²SCAN supercell at one k-point, searched from several starting structures in PBEsol, corrected for its size, and set against HSE06's band edges", "program": "VASP 6.6.1, with our DFT code for the band edges and the permittivity, and pydefect 0.10.1 for the correction"}, "notes": ["Only the nearest neighbours are listed, so longer bonds may be left out."], "caution": "Some of these results are doubtful; see the notes after them.", "values": {"host_band_gap_eV": 0.59, "stable_charges": [1, 0], "transition_levels": [{"charges": "+1/0", "above_valence_band_eV": 0.58, "below_conduction_band_eV": 0.01, "kind": "shallow donor"}], "formation_energy_with_fermi_level_at_valence_band_top_eV": {"+1": -0.38, "0": 0.2}, "formation_energy_with_fermi_level_in_mid_gap_eV": -0.09, "growth_for_these_energies": {"favours_the_defect": "most", "chemical_potentials_from_elements_at_0_K_eV": {"Sb": -3.24, "Sn": -2.26}, "in_equilibrium_with": ["elemental Sr", "solid Sr₅Sb₃ from the Materials Project"]}}, "structure": {"cell": {"a": 8.462, "b": 5.377, "c": 10.102}, "sites": [["Sr", "4c", 0.0205, 0.25, 0.1793], ["Sr", "4c", 0.1544, 0.25, 0.5745], ["Sn", "4c", 0.2518, 0.25, 0.8941]], "relaxed_in": "r²SCAN", "starting_structure": "a measured one from the Crystallography Open Database"}, "ground_state": {"method": "r²SCAN", "program": "our DFT code", "energy_above_hull_meV_per_atom": 0, "magnetic_order": "none"}, "notes_on_the_results": {"notes": ["Charges from +1 to −1 were calculated, in a supercell of 48 atoms whose images lie 13.2 Å apart. There, at one mean-value k-point, away from Γ, VASP relaxed ten defect structures with PBEsol, and then, with r²SCAN, the best at each charge that the defect held. A relaxation stops, often at its first step in the second functional, once it is predicted to gain under 4 meV more in the first or 8 meV in the second, and that gain is counted. One that runs out of steps may have up to 50 meV left. The size correction (after Kumagai and Oba) uses a static permittivity of 21 to 25 by axis, from our DFT code's perturbation theory with r²SCAN. That functional gives this crystal a direct gap of only 0.52 eV, so the permittivity is a rough one, from a coarse k-mesh that avoids the points of high symmetry.", "Aligned by the mean electrostatic potential, HSE06's valence-band top lies 0.10 eV below r²SCAN's, and its conduction-band bottom 0.03 eV below r²SCAN's, whose gap is 0.52 eV with the supercell's settings. These values leave out spin–orbit coupling, which narrows the ground state's gap by 0.02 eV. Unless it is said below, a deep level stays put while those edges move, so its depth changes by that edge's shift.", "The level (+1/0) is shallow: no deeper state of its electron was found by a search that began in PBEsol, and a hydrogen-like model with a calculated band mass of 0.26 free-electron masses binds it by under 0.01 eV.", "At a charge of +1, it has 9 Sr at 3.34 to 4.02 Å, where Sn had 9 Sr at 3.33 to 3.96 Å.", "At a charge of −1 the extra electrons spread widely from each of the search's usual starting structures that settled in PBEsol, whose conduction band lies too low. So four distorted starting structures were relaxed again at a k-point where that band lies 0.22 eV higher. None gave a settled structure with those electrons localised in the gap. A DX centre isn't ruled out.", "With the Fermi level less than 0.38 eV above the valence-band top its energy is below zero, so it would form until it had pushed the Fermi level back.", "The remaining notes are on the crystal's structure and ground state.", "Learned potentials relaxed some other structures of this formula and put them higher, and DFT didn't calculate them, so one may still be lower.", "At its size, the gap in r²SCAN is typically 20 to 40% too narrow, by our tests, and can be under half the real one."], "on_the_method": {"known_error": "Twenty donors' levels were 0.15 eV from measured ones on average, but the seven deeper than 0.1 eV were 0.4 off and the worst 1.4; formation energies were 0.5 eV off for Schottky and Frenkel pairs, nearly all in halides, and a like calculation of neutral oxygen vacancies was 0.8 eV off."}}, "run_times": {"this_property": ["Our DFT code, r²SCAN single point, 2 runs (12 atoms): 14 s (24 k-points) and 25 s (90 k-points) on 4 vCPUs (Intel Xeon).", "Our DFT code, HSE06 single point with band energies (12 atoms, 32 k-points, bands at 2 k-points): 91 s on 32 vCPUs (AMD EPYC).", "Our DFT code, r²SCAN single point with band energies (12 atoms, 54 k-points, bands at 4 k-points): 20 s on 4 vCPUs (Intel Xeon).", "Our DFT code, r²SCAN DFPT permittivity and Born charges with their ground state (12 atoms, 24 k-points): 2.7 min on 16 vCPUs (AMD EPYC).", "Our DFT code, r²SCAN DFPT Γ-point phonons with their ground state (12 atoms, 24 k-points): 6.1 min on 16 vCPUs (AMD EPYC).", "pydefect, finite-size charge corrections, 9 runs: 2 to 3 s each on 4 vCPUs (AMD EPYC), summing to 24 s.", "Its runs, timed or not, include those on the perfect crystal, and any on an element, but not those behind its hull of competing phases."]}}